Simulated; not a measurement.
{"formula": "SrCO3", "space_group": "Pnma", "property": "the elastic constants, and the bulk, shear and Young's moduli", "method": {"name": "small strains, starting from the crystal as relaxed in vdW-DF3-opt2", "program": "VASP 6.6.1", "run_in": "vdW-DF3-opt2", "as_run": ["VASP strained the relaxed crystal, in vdW-DF3-opt2."], "by_quantity": ["bulk modulus: vdW-DF3-opt2, Hill's mean"], "in_general": "The cell is strained slightly along each independent direction, its atoms are relaxed, and the elastic constants are read from the stresses, in the ground state's own method and magnetic order. The moduli are Hill's means for a dense polycrystal at 0 K. They say how a perfect crystal gives at first, and nothing of when it yields or breaks. Our DFT code, VASP or ABINIT gives the forces and stresses, and our own scripts fit the constants to them. Outside our DFT code they also relax the atoms, and they correct VASP's stress for its cutoff."}, "notes": ["VASP strained the relaxed crystal, in vdW-DF3-opt2."], "structure": {"cell": {"a": 5.947, "b": 5.116, "c": 8.408}, "sites": [["Sr", "4c", 0.2428, 0.25, 0.0834], ["C", "4c", 0.0885, 0.25, 0.7406], ["O", "4c", 0.0992, 0.25, 0.587], ["O", "8d", 0.0888, 0.0309, 0.8182]], "relaxed_in": "vdW-DF3-opt2", "starting_structure": "a measured one from the Crystallography Open Database"}, "values": {"bulk_modulus_in_GPa": 65, "shear_modulus_in_GPa": 32, "Young's_modulus_in_GPa": 83}, "notes_on_the_results": {"notes": ["Elastic constants in GPa (atoms relaxed under strains of about 1%, x along a and y in the plane of a and b): C₁₁ = 75.5, C₁₂ = 34.4, C₁₃ = 45.2, C₂₂ = 156, C₂₃ = 58.0, C₃₃ = 107, C₄₄ = 38.1, C₅₅ = 35.8, C₆₆ = 27.4.", "A polycrystal, by Hill's mean: bulk modulus 64.8 GPa, shear modulus 32.4 GPa, Young's modulus 83.3 GPa, Poisson's ratio 0.29."]}, "run_times": {"this_calculation": ["The learned potential PET-OMat, finite-difference Hessian to precondition DFT's relaxation, 7 runs (20 atoms): 8 to 12 s each on 4 vCPUs (Intel Xeon), summing to 65 s.", "VASP, vdW-DF3-opt2 relaxation in a fixed cell for the elastic constants, 7 runs (20 atoms, 72 k-points): from 2.1 min (2 steps) to 7.6 min (3 steps) on 32 vCPUs, summing to 30 min.", "Together these used 16 vCPU-hours."]}}